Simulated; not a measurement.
{"formula": "BaGa2(P2O7)2", "space_group": "P-1", "property": "band gap under pressure", "method": {"name": "r²SCAN, from cells of slightly less and more volume with the shape and atoms relaxed, at 0 K", "program": "dft", "known_error": "In our tests of r²SCAN on nine mostly stiff crystals without moments, the gap's dE/d ln V was on average 1.0 eV from the measured one and its dE/dP 7 meV per GPa, though a soft crystal's error per GPa can be many times that."}, "notes": ["The remaining notes are on the crystal's structure and ground state.", "The gap in r²SCAN is typically 20 to 30% too narrow, by our tests."], "caution": "Some of these results are doubtful; see the notes after them.", "values": {"gap_slope_with_pressure_meV_per_GPa": null, "gap_slope_with_log_volume_eV": null, "least_direct_gap_slope_with_log_volume_eV": -5.45, "hydrostatic_bulk_modulus_GPa": 63.0}, "structure": {"cell": {"a": 6.104, "b": 6.173, "c": 7.823, "alpha": 96.6, "beta": 101.47, "gamma": 105.29}, "sites": [["Ba", "1a", 0, 0, 0], ["Ga", "2i", 0.3752, 0.6915, 0.2285], ["P", "2i", 0.1827, 0.4641, 0.8071], ["P", "2i", 0.4813, 0.2451, 0.3361], ["O", "2i", 0.0678, 0.6828, 0.2672], ["O", "2i", 0.2157, 0.6416, 0.9695], ["O", "2i", 0.2574, 0.6038, 0.6573], ["O", "2i", 0.3134, 0.3637, 0.2401], ["O", "2i", 0.3338, 0.3047, 0.841], ["O", "2i", 0.4316, 0.0159, 0.2172], ["O", "2i", 0.4672, 0.232, 0.5233]], "relaxed_in": "r²SCAN", "starting_structure": "a guess, made by putting other elements into another crystal's structure, and relaxing or resizing it with learned potentials"}, "ground_state": {"method": "r²SCAN", "program": "dft", "energy_above_hull_meV_per_atom": 0, "band_gap_eV": 5.77, "magnetic_order": "none"}, "notes_on_the_results": {"notes": ["With 2% less and more volume (steps of 0.02 in ln V), and the shape and atoms relaxed, the pressure changes by +1.30 and −1.22 GPa, which is a bulk modulus of 63.0 GPa. Each 1% of volume changes a by 0.26%, b by 0.22% and c by 0.49%, and the angles too.", "The r²SCAN gap changes by +99 meV when squeezed and by −111 meV when stretched. Those make no single slope. The squeezed side alone gives a dE/d ln V of −4.94 eV and the stretched side −5.54, and neither counts as a result.", "The least direct gap changes by +105 meV when squeezed and by −113 meV when stretched, so its dE/d ln V is −5.45 eV and its dE/dP is 86.5 meV per GPa."]}, "run_times": {"this_property": ["r²SCAN relaxation in a fixed cell, 9 runs (21 atoms, 144 k-points): from 21 s (2 steps) to 52 s (6 steps) on 16 vCPUs (AMD EPYC), summing to 5.6 min.", "r²SCAN single point with band energies, 3 runs (21 atoms, 45 k-points): from 11 s (bands at 69 k-points) to 18 s (bands at 95 k-points) on 16 vCPUs (AMD EPYC), summing to 43 s.", "Together these used 1.7 vCPU-hours."]}}